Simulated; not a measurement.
{"material": "amorphous Hf₆₀Lu₄₀ oxynitride with 50% N", "nominal_atomic_percent": {"Hf": 24.59, "Lu": 16.39, "N": 29.51, "O": 29.51}, "how_its_cells_were_made": "The learned potential PET-MAD-S 1.6 cooled 6 melts of about 100 atoms (starting temperature 4400 to 4500 K) at 98 to 300 K/ps, with its pressure corrected to DFT's, to 45% of their starting temperature, and then to 300 K in a few ps. VASP, in r²SCAN+rVV10 without spin, then relaxed each glass's atoms and volume at 0 K. Springs kept the hot anions from pairing. So fast a quench leaves more disorder than a real glass has, and the composition may really crystallise or unmix.", "cells": 6, "density": {"method": "The volume that VASP's r²SCAN+rVV10 gave after the learned potential's quench.", "known_error": "It was 4% from the measured density (root mean square) in 45 oxide glasses and dense films.", "g_per_cm3": 9.8}, "thermal_conductivity": {"method": "Calculated by the harmonic theory of Allen and Feldman, in r²SCAN+rVV10 without spin, by our plane-wave PAW DFT code. That relaxed each cell's atoms again at its volume, to 0.003 eV/Å, and found its force constants by perturbation theory, at 500 eV and Γ. They were interpolated to 4×4×4 wavevectors, with the long-ranged forces of the Born charges. A mode's diffusivity sums its couplings to the others by the heat flux, and we gave that sum's delta function a Gaussian's standard deviation of 1 to 1.1 meV, which is four spacings of the lower half of the modes. The modes have Bose–Einstein statistics, and the structure is frozen at every temperature. Anharmonicity, the long free paths of sound waves, any electrons' heat and a film's interfaces are left out.", "known_error": "It usually reads low, and it failed its check on films. For about 55 bulk oxide glasses at room temperature, it gave a median 0.8 of the measured value, and 0.65 to 1.1 for eight in ten. About a quarter of those were measured as diffusivities, which we multiplied by our own heat capacities. For 19 oxide and nitride films the median was 0.8 too, but that range was 0.5 to 1.6, and it predicted the changes between one laboratory's films no better than assuming none. In–Zn and In–Ga–Zn oxides read 0.45 to 0.75, and no oxide of Hf or Zr could be checked. Other temperatures are nearly unchecked, and the cold values can be much lower still, as Si₃N₄'s was at 100 K.", "numerical_tests": "In tests on three to fourteen oxide cells each, other k-points, a higher cutoff or HSE06 moved the value at 300 K by under 2%. Twice the atoms moved Al₂O₃'s by 2%, and SiO₂'s by −1 ± 8%. VASP's force constants, with our own sum, agreed within 3% in two cells.", "cautions": ["Some of these results are doubtful; see the notes after them."], "at_300_k_w_per_m_k": 0.736, "its_standard_error_over_the_cells": 0.01, "by_cell_at_300_k_w_per_m_k": {"1": 0.741, "2": 0.739, "3": 0.786, "4": 0.69, "5": 0.759, "6": 0.704}, "thermal_diffusivity_at_300_k_mm2_per_s": 0.316, "by_temperature_w_per_m_k": {"100 K": 0.402, "150 K": 0.525, "200 K": 0.618, "250 K": 0.687, "300 K": 0.736, "400 K": 0.798, "500 K": 0.832, "600 K": 0.853}, "notes_on_the_results": {"cautions": ["In cells 1, 3 and 6, the Bragg reflections are near or over our limit for a glass, so there may be some crystalline order.", "In cell 5, some interpolated modes away from Γ are imaginary, and are left out."]}}, "minimum_thermal_conductivity": {"method": "Cahill and Pohl's formula, for comparison, with the speeds of sound from Voigt's averages of VASP's r²SCAN+rVV10 elastic constants. For those a learned potential proposed how the ions follow a strain.", "known_error": "For about 75 oxides and nitrides, the value at 300 K was a median 1.0 times the measured one, and 0.7 to 1.6 for eight in ten. Such cells' Young's moduli average about a fifth under the measured ones, so the speeds are probably a tenth low.", "longitudinal_and_transverse_speeds_km_per_s": [4.43, 2.38], "at_300_k_w_per_m_k": 0.81, "at_high_temperature_w_per_m_k": 0.89}, "thermodynamics": {"method": "Our harmonic sums over the same r²SCAN+rVV10 modes of our DFT code, at constant volume.", "known_error": "They weren't checked against measurements. They leave out anharmonicity, expansion, the glass transition and the configurational entropy.", "heat_capacity_j_per_g_k": {"100 K": 0.112, "150 K": 0.157, "200 K": 0.192, "250 K": 0.219, "300 K": 0.238, "400 K": 0.262, "500 K": 0.276, "600 K": 0.284}, "vibrational_entropy_at_300_k_j_per_k_and_mole_of_atoms": 22.5, "zero_point_energy_mev_per_atom": 63.3}, "vibrations": {"method": "Our sums over the same harmonic r²SCAN+rVV10 modes and Allen–Feldman diffusivities of our DFT code, with the cells pooled. A participation ratio is 1 where all atoms share a mode's energy equally.", "known_error": "They weren't checked against measurements. In four cells of various glasses, VASP's wavenumbers agreed within about 5 cm⁻¹ (root mean square). So small a cell describes the lowest band poorly, and overstates a localised mode's participation ratio.", "columns": ["per cent of the modes", "their mean diffusivity in mm²/s", "per cent of the conductivity at 300 K", "their mean participation ratio at Γ", "per cent of the infrared intensity at Γ, by the Born charges of every cell"], "by_wavenumber_per_cm": {"0 to 50": [2.5, 0.753, 7.8, 0.22, 0.2], "50 to 100": [10.9, 0.433, 19.0, 0.26, 0.7], "100 to 150": [13.1, 0.364, 18.9, 0.28, 1.3], "150 to 200": [10.4, 0.298, 11.9, 0.3, 2.5], "200 to 250": [6.8, 0.163, 4.1, 0.26, 4.2], "250 to 300": [4.5, 0.197, 3.1, 0.2, 11.8], "300 to 350": [5.5, 0.256, 4.7, 0.22, 13.6], "350 to 400": [6.3, 0.292, 5.8, 0.26, 14.3], "400 to 450": [6.9, 0.294, 5.9, 0.26, 12.3], "450 to 500": [6.7, 0.283, 5.1, 0.26, 10.9], "500 to 550": [6.5, 0.28, 4.5, 0.26, 9.0], "550 to 600": [5.5, 0.28, 3.5, 0.25, 7.3], "600 to 650": [4.2, 0.286, 2.5, 0.25, 4.3], "650 to 700": [3.5, 0.285, 1.8, 0.21, 2.5], "700 to 750": [2.8, 0.203, 0.9, 0.15, 2.0], "750 to 800": [2.3, 0.11, 0.4, 0.09, 1.6], "800 to 850": [1.1, 0.074, 0.1, 0.05, 1.0], "850 to 900": [0.3, 0.014, 0.0, 0.02, 0.3]}}, "dielectric_response": {"method": "Perturbation theory in r²SCAN+rVV10 by our DFT code, on a shifted 2×2×2 mesh, with the ions' part from the harmonic modes at Γ. One soft mode can dominate that part in a cell, so these are medians over every cell.", "known_error": "These weren't themselves checked against measurements. In 356 oxide cells both constants were a median 2% above those of a method in VASP, whose static constant erred by about 25% against measured oxides. That one was 1.6 to 1.8 times too high for five of nine films with much La or Zr, and only 0.4 to 0.6 of the four highest measured constants, those of Nb₂O₅, SrTa₂O₆, LaLuO₃ and a bismuth borate.", "electronic_dielectric_constant": 5.56, "static_dielectric_constant": 23.8, "mean_born_charges_e": {"Hf": 4.56, "Lu": 3.67, "N": -3.2, "O": -2.66}}, "notes_on_the_results": {"remarks": ["2 of the 6 melts showed Bragg peaks at first, and ended amorphous only when cooled again, faster."]}, "run_times": ["r²SCAN+rVV10 relaxation, perturbation theory with a field and Allen–Feldman sums in our DFT code, 6 runs (100 atoms): 1,018 to 1,298 s each on 16 vCPUs (AMD EPYC)."]}